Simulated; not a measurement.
{"formula": "K3Ta(O2)4", "space_group": "I-42m", "property": "electric field gradients and quadrupole couplings", "method": {"name": "r²SCAN", "program": "dft", "known_error": "In our tests on 74 crystals, 83 quadrupole couplings of various elements lay typically 10% from the measured ones, and within 25% four times in five, though small ones can be far off."}, "notes": ["The gradients are for atoms at rest. Vzz is the tensor's principal value of largest size. A coupling is the size of eQVzz/h, for the isotope's tabulated quadrupole moment Q (Stone, IAEA, INDC(NDS)-0833, 2021). A site's number counts its element's sites in the structure's order.", "Spin–orbit coupling is left out, which can move the gradients at and beside Ta. In our tests it moved some heavy elements' by next to nothing, and Bi's in Bi₂Se₃ by over half.", "The remaining notes are on the crystal's structure and ground state.", "In a wide-gap oxide of Ti, V, Nb, Ta, Mo or W, the gap in r²SCAN is typically 0 to 15% below the measured edge of absorption, by our tests."], "structure": {"cell": {"a": 6.811, "c": 7.763}, "sites": [["K", "2a", 0, 0, 0], ["K", "4d", 0, 0.5, 0.25], ["Ta", "2b", 0, 0, 0.5], ["O", "8i", 0.1399, 0.1399, 0.3095], ["O", "8i", 0.2127, 0.2127, 0.4796]], "relaxed_in": "r²SCAN", "starting_structure": "a calculated one from the Materials Project"}, "values": {"sites": {"K1": {"Vzz_1e21_V_per_m2": 1.6, "asymmetry": 0.0, "Vzz_axis": "along c", "isotope": "39K", "quadrupole_coupling_size_MHz": 2.33, "highest_NQR_line_MHz": 1.16}, "K2": {"Vzz_1e21_V_per_m2": 3.44, "asymmetry": 0.0, "Vzz_axis": "along c", "isotope": "39K", "quadrupole_coupling_size_MHz": 5.02, "highest_NQR_line_MHz": 2.51}, "Ta": {"Vzz_1e21_V_per_m2": -27.5, "asymmetry": 0.0, "isotope": "181Ta", "quadrupole_coupling_size_MHz": 2108, "highest_NQR_line_MHz": 452}, "O1": {"Vzz_1e21_V_per_m2": 27.8, "asymmetry": 0.36, "isotope": "17O", "quadrupole_coupling_size_MHz": 17.2, "highest_NQR_line_MHz": 5.03}, "O2": {"Vzz_1e21_V_per_m2": 29.7, "asymmetry": 0.27, "isotope": "17O", "quadrupole_coupling_size_MHz": 18.4, "highest_NQR_line_MHz": 5.43}}}, "ground_state": {"method": "r²SCAN", "program": "dft", "energy_above_hull_meV_per_atom": 122, "magnetic_order": "none"}, "run_times": {"this_property": ["r²SCAN single point with electric field gradients (12 atoms, 6×6×6 k-mesh): 10 s on 4 vCPUs (AMD EPYC)."]}}